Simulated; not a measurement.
{"formula": "NaFe4Sb12", "space_group": "Im-3", "property": "electric field gradients and quadrupole couplings", "method": {"name": "r²SCAN", "program": "dft", "known_error": "In our tests on 74 crystals, none a known magnet or with a U, 83 quadrupole couplings lay typically 10% from the measured ones, but small ones can be far off, and in four salts with nearly degenerate d orbitals Fe's Mössbauer splittings were mostly 1.6 to 3 times too large."}, "notes": ["The gradients are for atoms at rest. Vzz is the tensor's principal value of largest size. A coupling is the size of eQVzz/h, for the isotope's tabulated quadrupole moment Q (Stone, IAEA, INDC(NDS)-0833, 2021).", "Spin–orbit coupling is left out, which can move the gradients at and beside Sb. In our tests it moved some heavy elements' by next to nothing, and Bi's in Bi₂Se₃ by over half.", "The gradients are those of the magnetic state, whose order, uneven filling of the orbitals or slight distortion can give a site a gradient or an asymmetry that the structure's symmetry forbids. Where it makes a site's atoms differ, the largest is given. An NQR line leaves out the hyperfine field of that order, which would split it.", "The remaining notes are on the crystal's structure and ground state.", "r²SCAN puts the magnetic metals Cr, Fe and Co too low in energy beside many of their compounds, so one that has been made can seem unstable, most of all where that element is among its competing phases.", "r²SCAN can give a metal moments that are too large, or that the real one lacks, and can choose the wrong order."], "caution": "Some of these results are doubtful; see the notes after them.", "values": {"sites": {"Na": {"Vzz_1e21_V_per_m2": 0.0}, "Fe": {"Vzz_1e21_V_per_m2": 5.57, "asymmetry": 0.0}, "Sb": {"Vzz_1e21_V_per_m2": -18.3, "asymmetry": 0.52, "Vzz_axis": "along ⟨100⟩", "isotope": "121Sb", "quadrupole_coupling_size_MHz": 240, "highest_NQR_line_MHz": 68.9}}}, "structure": {"cell": {"a": 9.22}, "sites": [["Na", "2a", 0, 0, 0], ["Fe", "8c", 0.25, 0.25, 0.25], ["Sb", "24g", 0, 0.1587, 0.3376]], "relaxed_in": "r²SCAN", "starting_structure": "a calculated one from the Materials Project"}, "ground_state": {"method": "r²SCAN", "program": "dft", "energy_above_hull_meV_per_atom": 37, "magnetic_order": "antiferromagnetic"}, "notes_on_the_results": {"notes": ["By Löwdin's projections, Sb's p orbital along the axis of Vzz holds 1.23 electrons, and the two across it 1.07 each on average. These counts move charge from anions to cations, so they compare only between sites with like neighbours, and to about 0.03 electron. In our tests an imbalance of under 0.2 electron followed the gradient poorly.", "At Fe, a coarser mesh of k-points may change the gradient by up to a quarter, or by 0.04 × 10²¹ V/m² where it is small."]}, "run_times": {"this_property": ["r²SCAN single point with electric field gradients, 2 runs (34 atoms, spin-polarised): 49 s (128 k-points) and 50 s (5×5×5 k-mesh) on 16 vCPUs (AMD EPYC).", "r²SCAN single point (34 atoms, 128 k-points, spin-polarised): 78 s on 16 vCPUs (AMD EPYC).", "Together these used 47 vCPU-minutes."]}}